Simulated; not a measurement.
{"formula": "SrLaFeVO6", "space_group": "P1", "property": "electric field gradients and quadrupole couplings", "method": {"name": "r²SCAN+U (U = 2.5 eV on Fe and 1 eV on V)", "program": "dft", "known_error": "In our tests on 74 crystals, none a known magnet or with a U, 83 quadrupole couplings lay typically 10% from the measured ones, but small ones can be far off, and in four salts with nearly degenerate d orbitals Fe's Mössbauer splittings were mostly 1.6 to 3 times too large."}, "notes": ["The gradients are for atoms at rest. Vzz is the tensor's principal value of largest size. A coupling is the size of eQVzz/h, for the isotope's tabulated quadrupole moment Q (Stone, IAEA, INDC(NDS)-0833, 2021). A site's number counts its element's sites in the structure's order.", "The gradients are those of the magnetic state, whose order, uneven filling of the orbitals or slight distortion can give a site a gradient or an asymmetry that the structure's symmetry forbids. Where it makes a site's atoms differ, the largest is given. An NQR line leaves out the hyperfine field of that order, which would split it.", "The remaining notes are on the crystal's structure and ground state.", "In our tests on oxides, the gap in r²SCAN with a U missed measured ones by 0.5 eV on average, and was about as often too wide as too narrow.", "r²SCAN+U can choose the wrong magnetic order, or give one to a crystal that really has none.", "With a U, an order of the d orbitals can distort a crystal far more than it really does."], "caution": "Some of these results are doubtful; see the notes after them.", "values": {"sites": {"Sr1": {"Vzz_1e21_V_per_m2": -3.22, "asymmetry": 0.96, "isotope": "87Sr", "quadrupole_coupling_size_MHz": 23.7, "highest_NQR_line_MHz": 3.64}, "Sr2": {"Vzz_1e21_V_per_m2": -3.58, "asymmetry": 0.22, "isotope": "87Sr", "quadrupole_coupling_size_MHz": 26.4, "highest_NQR_line_MHz": 4.38}, "Sr3": {"Vzz_1e21_V_per_m2": -3.27, "asymmetry": 0.57, "isotope": "87Sr", "quadrupole_coupling_size_MHz": 24.1, "highest_NQR_line_MHz": 3.91}, "La1": {"Vzz_1e21_V_per_m2": -9.33, "asymmetry": 0.21, "isotope": "139La", "quadrupole_coupling_size_MHz": 46.5, "highest_NQR_line_MHz": 9.92}, "La2": {"Vzz_1e21_V_per_m2": 6.35, "asymmetry": 0.85, "isotope": "139La", "quadrupole_coupling_size_MHz": 31.6, "highest_NQR_line_MHz": 6.25}, "La3": {"Vzz_1e21_V_per_m2": -8.77, "asymmetry": 0.42, "isotope": "139La", "quadrupole_coupling_size_MHz": 43.7, "highest_NQR_line_MHz": 9.19}, "Fe1": {"Vzz_1e21_V_per_m2": 3.03, "asymmetry": 0.52}, "Fe2": {"Vzz_1e21_V_per_m2": 3.55, "asymmetry": 0.77}, "Fe3": {"Vzz_1e21_V_per_m2": 2.96, "asymmetry": 0.42}, "V1": {"Vzz_1e21_V_per_m2": 4.96, "asymmetry": 0.13, "Vzz_axis": "towards a neighbouring O", "isotope": "51V", "quadrupole_coupling_size_MHz": 6.24, "highest_NQR_line_MHz": 1.33}, "V2": {"Vzz_1e21_V_per_m2": 4.76, "asymmetry": 0.15, "Vzz_axis": "towards a neighbouring O", "isotope": "51V", "quadrupole_coupling_size_MHz": 5.98, "highest_NQR_line_MHz": 1.28}, "V3": {"Vzz_1e21_V_per_m2": 4.19, "asymmetry": 0.29, "Vzz_axis": "towards a neighbouring O", "isotope": "51V", "quadrupole_coupling_size_MHz": 5.27, "highest_NQR_line_MHz": 1.12}, "O1": {"Vzz_1e21_V_per_m2": 4.57, "asymmetry": 0.93, "isotope": "17O", "quadrupole_coupling_size_MHz": 2.83, "highest_NQR_line_MHz": 0.756}, "O2": {"Vzz_1e21_V_per_m2": 4.05, "asymmetry": 0.51, "isotope": "17O", "quadrupole_coupling_size_MHz": 2.5, "highest_NQR_line_MHz": 0.718}, "O3": {"Vzz_1e21_V_per_m2": 2.81, "asymmetry": 0.44, "isotope": "17O", "quadrupole_coupling_size_MHz": 1.74, "highest_NQR_line_MHz": 0.504}, "O4": {"Vzz_1e21_V_per_m2": 4.21, "asymmetry": 0.49, "isotope": "17O", "quadrupole_coupling_size_MHz": 2.61, "highest_NQR_line_MHz": 0.75}, "O5": {"Vzz_1e21_V_per_m2": 3.99, "asymmetry": 0.57, "isotope": "17O", "quadrupole_coupling_size_MHz": 2.47, "highest_NQR_line_MHz": 0.701}, "O6": {"Vzz_1e21_V_per_m2": 3.94, "asymmetry": 0.71, "isotope": "17O", "quadrupole_coupling_size_MHz": 2.44, "highest_NQR_line_MHz": 0.676}, "O7": {"Vzz_1e21_V_per_m2": 2.53, "asymmetry": 0.97, "isotope": "17O", "quadrupole_coupling_size_MHz": 1.56, "highest_NQR_line_MHz": 0.416}, "O8": {"Vzz_1e21_V_per_m2": 4.72, "asymmetry": 0.7, "isotope": "17O", "quadrupole_coupling_size_MHz": 2.92, "highest_NQR_line_MHz": 0.811}, "O9": {"Vzz_1e21_V_per_m2": 4.42, "asymmetry": 0.32, "isotope": "17O", "quadrupole_coupling_size_MHz": 2.74, "highest_NQR_line_MHz": 0.804}, "O10": {"Vzz_1e21_V_per_m2": 4.18, "asymmetry": 0.9, "isotope": "17O", "quadrupole_coupling_size_MHz": 2.59, "highest_NQR_line_MHz": 0.696}, "O11": {"Vzz_1e21_V_per_m2": -2.66, "asymmetry": 0.86, "isotope": "17O", "quadrupole_coupling_size_MHz": 1.65, "highest_NQR_line_MHz": 0.445}, "O12": {"Vzz_1e21_V_per_m2": 4.18, "asymmetry": 0.86, "isotope": "17O", "quadrupole_coupling_size_MHz": 2.59, "highest_NQR_line_MHz": 0.7}, "O13": {"Vzz_1e21_V_per_m2": 4.22, "asymmetry": 0.87, "isotope": "17O", "quadrupole_coupling_size_MHz": 2.61, "highest_NQR_line_MHz": 0.706}, "O14": {"Vzz_1e21_V_per_m2": -2.48, "asymmetry": 0.85, "isotope": "17O", "quadrupole_coupling_size_MHz": 1.54, "highest_NQR_line_MHz": 0.417}, "O15": {"Vzz_1e21_V_per_m2": 2.79, "asymmetry": 0.46, "isotope": "17O", "quadrupole_coupling_size_MHz": 1.73, "highest_NQR_line_MHz": 0.5}, "O16": {"Vzz_1e21_V_per_m2": 4.43, "asymmetry": 0.68, "isotope": "17O", "quadrupole_coupling_size_MHz": 2.74, "highest_NQR_line_MHz": 0.764}, "O17": {"Vzz_1e21_V_per_m2": 4.12, "asymmetry": 0.58, "isotope": "17O", "quadrupole_coupling_size_MHz": 2.55, "highest_NQR_line_MHz": 0.724}, "O18": {"Vzz_1e21_V_per_m2": 2.9, "asymmetry": 0.38, "isotope": "17O", "quadrupole_coupling_size_MHz": 1.79, "highest_NQR_line_MHz": 0.523}}}, "structure": {"cell": {"a": 5.489, "b": 5.523, "c": 12.349, "alpha": 102.62, "beta": 102.44, "gamma": 91.4}, "sites": [["Sr", "1a", 0, 0, 0], ["Sr", "1a", 0.3182, 0.3299, 0.6659], ["Sr", "1a", 0.6774, 0.6669, 0.3319], ["La", "1a", 0.1796, 0.1629, 0.3323], ["La", "1a", 0.4976, 0.4984, 0.9984], ["La", "1a", 0.806, 0.8233, 0.6659], ["Fe", "1a", 0.2461, 0.747, 0.5001], ["Fe", "1a", 0.4094, 0.9124, 0.8323], ["Fe", "1a", 0.587, 0.0825, 0.1655], ["V", "1a", 0.0871, 0.5816, 0.1659], ["V", "1a", 0.7487, 0.2454, 0.4977], ["V", "1a", 0.914, 0.4121, 0.8334], ["O", "1a", 0.005, 0.5494, 0.9991], ["O", "1a", 0.0105, 0.0148, 0.4787], ["O", "1a", 0.1198, 0.6632, 0.8106], ["O", "1a", 0.1569, 0.5984, 0.3304], ["O", "1a", 0.1931, 0.1992, 0.8525], ["O", "1a", 0.3145, 0.3197, 0.1481], ["O", "1a", 0.3436, 0.8235, 0.1864], ["O", "1a", 0.3455, 0.8784, 0.6659], ["O", "1a", 0.4916, 0.9352, 0.9997], ["O", "1a", 0.4932, 0.4892, 0.5169], ["O", "1a", 0.5142, 0.9839, 0.4799], ["O", "1a", 0.6429, 0.6407, 0.8157], ["O", "1a", 0.6635, 0.2165, 0.3348], ["O", "1a", 0.6964, 0.1755, 0.8532], ["O", "1a", 0.815, 0.3518, 0.144], ["O", "1a", 0.8316, 0.2637, 0.6665], ["O", "1a", 0.8653, 0.8608, 0.1855], ["O", "1a", 0.9753, 0.5204, 0.5218]], "relaxed_in": "r²SCAN+U (U = 2.5 eV on Fe and 1 eV on V)", "starting_structure": "a calculated one from the Materials Project"}, "ground_state": {"method": "r²SCAN+U", "program": "dft", "energy_above_hull_meV_per_atom": 34, "magnetic_order": "antiferromagnetic"}, "notes_on_the_results": {"notes": ["By Löwdin's projections, V1's d orbitals hold 3.17 electrons, and dxy + dx²−y² − (dxz + dyz)/2 − dz² is +0.59, with z along the axis of Vzz; V2's d orbitals hold 3.17 electrons, and dxy + dx²−y² − (dxz + dyz)/2 − dz² is +0.59, with z along the axis of Vzz; V3's d orbitals hold 3.17 electrons, and dxy + dx²−y² − (dxz + dyz)/2 − dz² is +0.59, with z along the axis of Vzz. These counts move charge from anions to cations, so they compare only between sites with like neighbours, and to about 0.03 electron. A positive imbalance makes Vzz more positive, but uneven p orbitals, which aren't counted, often outweigh it.", "Where the asymmetry is near 1, Vzz's sign and axis say little.", "The remaining notes are on the crystal's structure and ground state.", "The crystal's relaxation began in space group I-4m2 with 30 atoms in the primitive cell, and didn't keep that symmetry.", "The lowest calculated mixture of competing phases rests on the fitted energy of Fe, with which that metal's compounds are usually off by 0.1 eV for each of its atoms, and seldom by over 0.3. Alloys and other metal-rich compounds of Fe are left out in r²SCAN+U, and one of them might lower the mixture.", "The electrons with a U may settle in several states, and this is the lowest that a search found in this cell."]}, "run_times": {"this_property": ["r²SCAN+U single point with electric field gradients (60 atoms, 60 k-points, spin-polarised): 5.2 min on 16 vCPUs (AMD EPYC).", "r²SCAN+U single point (60 atoms, 60 k-points, spin-polarised): 6.9 min on 16 vCPUs (AMD EPYC).", "Together these used 3.2 vCPU-hours."]}}